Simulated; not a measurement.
{"subject": "Diffusion of one W adatom on W(110) with Ru in a quarter of its top layer", "series": ["Adatoms on W(110) with Ru in a quarter of its top layer, in which the adatom changes", "W adatoms on W(110), with a solute in a quarter of its top layer, in which the solute changes"], "substrate": "The cell has Ru₄W₆₀ and one adatom, in 10.95 × 10.95 Å at 109°, and is 22.2 Å high. It was cut from the bcc crystal (a = 3.162 Å in r²SCAN+rVV10), with close-packed rows along x, and its lowest 32 atoms are held. The added element's arrangement is a chosen model, p(2×2), and wasn't compared with others, such as mixed, clustered or misfitted ones. The clean slab was relaxed in each semilocal method, also from one random shake, which found nothing lower by over 0.02 eV. No other reconstruction was tried, whatever the real face does.", "method": {"r²SCAN+rVV10": "Plane-wave PAW in the DFT code, with a cutoff of 450 eV (the middle of a smooth one), 3 × 3 k-points centred on Γ, Gaussian smearing of 0.15 eV extrapolated to zero, and a dipole correction. Sites and saddles were run without spin, unless a test of each found a lower magnetic state. Each site and saddle is converged to 0.03 eV/Å on DFT's own forces, and each saddle's DFT curvature along its path is negative or nearly zero, unless a doubt says otherwise. Forces had an SCF tolerance of 1e-6 eV an atom, which is looser than the default. Each energy had the default, and the program's search for lower electronic states.", "PBEsol": "Converged in the same way at its own lattice constant (-0.2%), with a cutoff of 420 eV. Its points began at r²SCAN+rVV10's, and it had no search of its own for other sites or paths.", "RPBE": "Converged in the same way at its own lattice constant (+1.1%), with a cutoff of 420 eV. Its points began at r²SCAN+rVV10's, and it had no search of its own for other sites or paths.", "search": "The learned potential PET-MAD-S v1.6.0 and then PET-OMat-S v1.0.0, corrected to this case's 19 r²SCAN+rVV10 points, proposed the structures. From 14 unlike places it found 2 sites and traced 5 paths between sites, and 6 exchanges with one surface atom, of which DFT followed the lowest if it came within about 0.6 eV of the hops. Every energy here is DFT's, but which sites a saddle joins, and the stability of each point in other directions, rest on that corrected potential. An exchange that DFT didn't follow can still end far below the adatom's lowest site.", "left_out": "The energies have no zero-point or thermal part, and no spin–orbit coupling. The cell is neutral, and the surface has no defects but those named."}, "known_errors": ["No measurement on a strained, capped, alloyed or partly covered metal was compared. Against 87 measured barriers on flat faces, mostly of metals, r²SCAN+rVV10's median error is 26% (0.08 eV), more often too high than too low, which misses our mark of 20%. Between cases that share an adatom or a substrate and differ by over 0.1 eV, it has the right order in 169 of 186 pairs, with a mean error of 47% of the mean difference. The measurements have errors too, and those of different laboratories sometimes differ severalfold. On the 67 that all three have, the median errors are 25% in r²SCAN+rVV10, 26% in PBEsol and 19% in RPBE.", "Against 26 measured adsorption energies of metal atoms, nearly all on metals, r²SCAN+rVV10's median error is 26% (0.53 eV; always guessing the measured median gives 15%), and it binds too strongly in 21. That misses our mark of 10%.", "A harder search from other starts, begun on another potential, was made for 24 random cases of this sort. It changed none of 31 barriers by over 0.03 eV, and 2 more had a value in only one of the searches. Rearranged structures are only met by chance, and it met one over 0.1 eV below the usual search's lowest in 1 of those cases. In one its lowest site was 1.6 eV (20%) higher.", "In 15 random cases on flat metals, two more layers with a finer k-mesh and more vacuum changed barriers by a mean of 0.01 eV (2% of their mean size) and at most 0.03 eV, and adsorption energies by a mean of 0.04 eV (1% or less of their mean size) and at most 0.14 eV. In 1 case the larger cell gave no barrier. In one more the two cells' lowest sites were unlike structures, 2.8 eV apart.", "In 11 random cases on flat metals, a wider cell changed barriers by a mean of 0.01 eV (3% of their mean size) and at most 0.07 eV, and adsorption energies by a mean of 0.04 eV (1% of their mean size) and at most 0.11 eV. In one more the two cells' lowest sites were unlike structures, 1.1 eV apart."], "meanings": "An adsorption energy is from the clean slab and the free atom, and is negative where the atom binds. A barrier for hopping is the highest saddle on the lowest route that was found from the adatom's lowest site to a copy of it, less that site's energy. A structure counts as rearranged, and not as a site, if an atom of the slab has left its place, or if the adatom lies over 2 Å below where it would touch the slab from above (by covalent radii).", "energies_eV": {"barrier for hopping, in the easiest direction": {"r²SCAN+rVV10": 1.298, "PBEsol": 1.33, "RPBE": 1.187}, "adsorption energy": {"r²SCAN+rVV10": -6.852, "PBEsol": -7.672, "RPBE": -6.356}}, "agreement_between_methods": ["The barrier for hopping spans 0.143 eV among these 3 methods, or 11% of their mean size.", "The adsorption energy spans 1.316 eV among these 3 methods, or 19% of their mean size.", "They agree on the sign of each energy that more than one of them gives."], "rates_per_second": {"about": "At 25, 100, 250 and 400 °C, for crossing one copy of that saddle from the site that its barrier counts from, by transition-state theory with no tunnelling or recrossing. Every method takes r²SCAN+rVV10's prefactors, which treat the adatom alone, on a held slab, as a quantum harmonic oscillator. The prefactors haven't been checked against measurements, and an error of 0.1 eV in a barrier changes a rate 49-fold at 25 °C and 5.6-fold at 400 °C.", "hopping, in the easiest direction": {"prefactor": "2.2e12, 2.2e12, 2.2e12, 2.2e12 (from vibrations of 2.4, 3.5 and 5.2 THz at the site, and 3.5 and 5.8 THz across the saddle)", "r²SCAN+rVV10": "2.5e-10, 6.5e-6, 6.9e-1, 4.2e2", "PBEsol": "7.3e-11, 2.4e-6, 3.4e-1, 2.4e2", "RPBE": "1.9e-8, 2.1e-4, 8.1e0, 2.9e3", "fastest_over_slowest": "2.6e2, 85, 24, 12"}}, "routes_in_r²SCAN+rVV10": {"barrier for hopping, in the easiest direction": "Routes of this height span the whole plane. On the corrected potential one of them has 2 moves, of 3.2 and 2.3 Å, and advances by (-5.5, 0.0) Å."}, "sites_and_saddles_in_r²SCAN+rVV10": {"lowest site": {"place": "a long bridge (the lattice's own site)", "nearest_neighbours_A": "1 Ru at 2.36, 1 W at 2.49, 2 W at 2.66", "height_over_the_clean_slab's_outermost_atom_A": 1.6, "most_displaced_atom_of_the_slab": "Ru, by 0.27 Å", "adatom's_Bader_charge_e": -0.03, "adatom's_Hirshfeld_moment_muB": 0.0, "change_in_the_work_function_eV": -0.44, "atoms_around_the_adatom_A": "W 0.00 0.00 0.00; Ru -0.98 -1.39 -1.64; W 1.09 1.54 -1.62; W -1.65 1.42 -1.53; W 1.89 -1.08 -1.53; W 0.08 0.12 -3.75; W -3.60 -1.18 -1.59; W 0.09 -3.78 -1.59"}, "saddle of the hop": {"energy_over_the_lowest_site_eV": 1.298, "place": "a short bridge", "nearest_neighbours_A": "1 W at 2.36, 1 W at 2.39", "height_over_the_clean_slab's_outermost_atom_A": 1.84, "most_displaced_atom_of_the_slab": "W, by 0.13 Å", "adatom's_Bader_charge_e": -0.11, "adatom's_Hirshfeld_moment_muB": 0.0, "change_in_the_work_function_eV": -0.45, "adatom's_rough_share_of_the_motion_along_the_path": 0.92, "atoms_around_the_adatom_A": "W 0.00 0.00 0.00; W 0.58 -1.36 -1.84; W -0.40 1.41 -1.89; Ru -2.19 -1.19 -1.88; W 2.29 1.25 -1.75; W -3.12 1.34 -1.79; Ru 3.35 -1.31 -1.93"}, "other site 1": {"energy_over_the_lowest_site_eV": 0.122, "place": "0.2 Å from a threefold site", "nearest_neighbours_A": "2 W at 2.44, 1 Ru at 2.52", "height_over_the_clean_slab's_outermost_atom_A": 1.76, "most_displaced_atom_of_the_slab": "Ru, by 0.18 Å", "adatom's_Bader_charge_e": -0.02, "adatom's_Hirshfeld_moment_muB": 0.0, "change_in_the_work_function_eV": -0.46, "atoms_around_the_adatom_A": "W 0.00 0.00 0.00; W -1.35 -1.00 -1.76; W 0.50 1.61 -1.76; Ru 1.50 -1.06 -1.73; W -2.22 1.57 -1.73; W -0.40 0.28 -3.95; W 3.26 1.58 -1.79; W -0.40 -3.60 -1.79"}}, "clean_surface": {"work_function_eV": {"r²SCAN+rVV10": 4.9, "PBEsol": 4.85, "RPBE": 4.6}, "top_layer's_d_band_centre_from_the_Fermi_level_eV": {"r²SCAN+rVV10": {"Ru": -1.54, "W": -0.11}}}, "free_atom": {"moment_muB": {"r²SCAN+rVV10": 6.0, "PBEsol": 6.0, "RPBE": 6.0}, "note": "Each is that method's lowest state, while the real atom has 4 unpaired electrons (by ASE's table)."}, "run_times": ["r²SCAN+rVV10 relaxation of a bulk metal in the DFT code (1 atoms): 9 s on 8 vCPUs (AMD EPYC).", "r²SCAN+rVV10 relaxation of a clean slab (64 atoms): 414 s on 16 vCPUs (AMD EPYC).", "search for sites and paths on the learned potential PET-MAD-S v1.6.0 (65 atoms): 254 s on 8 vCPUs (Intel Xeon).", "r²SCAN+rVV10 single points that steer the search in the DFT code, 5 runs (65 atoms): 183 to 491 s each on 16 vCPUs (AMD EPYC, AMD EPYC 9755, Intel Xeon).", "search for sites and paths on the learned potential PET-OMat-S v1.0.0, corrected to the DFT points so far, 3 runs (65 atoms): 128 to 322 s each on 8 vCPUs (AMD EPYC).", "r²SCAN+rVV10 points that settle a minimum, and its search for lower states, in the DFT code, 2 runs (65 atoms): 576 to 1,102 s each on 16 vCPUs (AMD EPYC 9755, Intel Xeon).", "r²SCAN+rVV10 points that settle a saddle, and its search for lower states, in the DFT code (65 atoms): 1,266 s on 16 vCPUs (AMD EPYC 9755).", "r²SCAN+rVV10 single point of a clean slab, with the search for lower states, in the DFT code (64 atoms): 880 s on 16 vCPUs (Intel Xeon).", "r²SCAN+rVV10 states of a free atom in the DFT code (1 atoms): 31 s on 8 vCPUs (AMD EPYC).", "r²SCAN+rVV10 single points for the adatom's vibrations in the DFT code, 2 runs (65 atoms): 245 to 317 s each on 16 vCPUs (AMD EPYC).", "PBEsol relaxation of a bulk metal in the DFT code (1 atoms): 8 s on 8 vCPUs (AMD EPYC).", "PBEsol relaxation of a clean slab, 2 runs (64 atoms): 58 to 376 s each on 16 vCPUs (AMD EPYC, Intel Xeon).", "PBEsol single point of a clean slab, with the search for lower states, in the DFT code (64 atoms): 487 s on 16 vCPUs (AMD EPYC 9755).", "PBEsol states of a free atom in the DFT code (1 atoms): 13 s on 8 vCPUs (AMD EPYC).", "PBEsol points that settle a minimum, and its search for lower states, in the DFT code, 2 runs (65 atoms): 215 to 432 s each on 16 vCPUs (AMD EPYC, Intel Xeon).", "PBEsol points that settle a saddle, and its search for lower states, in the DFT code (65 atoms): 275 s on 16 vCPUs (AMD EPYC).", "RPBE relaxation of a bulk metal in the DFT code (1 atoms): 7 s on 8 vCPUs (AMD EPYC).", "RPBE relaxation of a clean slab, 2 runs (64 atoms): 75 to 306 s each on 16 vCPUs (AMD EPYC, Intel Xeon).", "RPBE single point of a clean slab, with the search for lower states, in the DFT code (64 atoms): 304 s on 16 vCPUs (AMD EPYC).", "RPBE states of a free atom in the DFT code (1 atoms): 13 s on 8 vCPUs (AMD EPYC).", "RPBE points that settle a minimum, and its search for lower states, in the DFT code, 2 runs (65 atoms): 218 to 827 s each on 16 vCPUs (AMD EPYC, Intel Xeon).", "RPBE points that settle a saddle, and its search for lower states, in the DFT code (65 atoms): 953 s on 16 vCPUs (Intel Xeon)."]}